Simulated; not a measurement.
{"formula": "Ag3CrCl2F6", "space_group": "C2/m", "property": "orbital make-up of the electronic states", "method": {"name": "r²SCAN+U (U = 1 eV on Cr), with Löwdin's projections of the states", "program": "our DFT code", "known_error": "In our tests on eleven compounds of Cr to Ni, VASP's U, which acts on other orbitals than our DFT code's, gave the d states 1 to 9 points more of the valence edge, in one made the lowest empty state another band's, and moved the d states' centre up by up to 0.4 eV and the anion's p down by up to 0.6 in the five where those were compared, while another choice of orbitals often changes a share by 10 to 60% of itself."}, "notes": ["Our DFT code projects the states on free atoms' orbitals, made orthogonal by Löwdin's method, and our own script averages over energy, so counts and shares are approximate.", "A shell's centre is the mean energy of the middle 80% of its filled states, over all its element's atoms, and its marks are the means around their 10% and 90% points. Its count includes its share of the bonds, so a formally empty shell has one too.", "What a shell has below the lowest energy that is counted, as in the 2s bands of N, O and F, is left out, so its count can be short.", "Energies are from the Fermi level, and states are counted down to −12 eV. A shell may have gaps between its marks, so its centre is a mean and needn't be a level. Weight in a distant band can pull a mark far out, and the centre too.", "The U lowers the filled states of the shell that it acts on and raises the empty ones, so these figures depend on its size.", "Densities of states are of both spins, and are converged to about 5%, except beside narrow peaks and in dips. Those at the Fermi level are averaged over about 0.1 eV, so beside a steep edge they take in its tail.", "The rest of the states lies in shells that aren't named, such as most elements' outer s, or in no orbital, as between the atoms. Most metals' empty p shells aren't projected on, so their neighbours' counts and shares take in part of that weight.", "The remaining notes are on the crystal's structure and ground state.", "r²SCAN+U can choose the wrong magnetic order, or give one to a crystal that really has none."], "caution": "The crystal's structure or ground state is in some doubt; see the notes after the results.", "structure": {"cell": {"a": 12.359, "b": 6.329, "c": 4.849, "beta": 91.97}, "sites": [["Ag", "2a", 0, 0, 0], ["Ag", "4f", 0.25, 0.25, 0.5], ["Cr", "2d", 0, 0.5, 0.5], ["Cl", "4i", 0.1882, 0, 0.845], ["F", "4i", 0.3771, 0, 0.2766], ["F", "8j", 0.0667, 0.2867, 0.2977]], "relaxed_in": "r²SCAN+U (U = 1 eV on Cr)", "starting_structure": "a calculated one from the Alexandria database"}, "values": {"filled_shells": {"Ag 4d": {"electrons_per_atom": 9.7, "centre_eV": -2.3, "lower_mark_eV": -4.4, "upper_mark_eV": -0.9}, "Cr 3d": {"electrons_per_atom": 3.7, "centre_eV": -3.06, "lower_mark_eV": -5.5, "upper_mark_eV": -0.4}, "Cl 3p": {"electrons_per_atom": 5.4, "centre_eV": -3.02, "lower_mark_eV": -5.2, "upper_mark_eV": -0.7}, "F 2p": {"electrons_per_atom": 5.6, "centre_eV": -3.84, "lower_mark_eV": -5.3, "upper_mark_eV": -1.8}}, "states_at_the_fermi_level_per_eV_per_atom": 0.26, "mean_states_per_eV_per_atom_in_ranges_from_the_fermi_level": {"−1.5 to 0 eV": 0.75, "−0.3 to 0 eV": 0.44, "0 to 0.3 eV": 0.36, "0 to 1.5 eV": 0.11}, "shares_at_the_fermi_level_percent": {"Ag 4d": 39, "Cl 3p": 23, "F 2p": 17, "Cr 3d": 17, "the rest": 4}, "states_at_the_fermi_level_per_eV_per_atom_of_its_element": {"Ag 4d": 0.4, "Cr 3d": 0.53, "Cl 3p": 0.35, "F 2p": 0.09}}, "ground_state": {"method": "r²SCAN+U", "program": "our DFT code", "energy_above_hull_meV_per_atom": 18, "magnetic_order": "ferrimagnetic"}, "notes_on_the_results": {"notes": ["Within 1.5 eV of the Fermi level the density of states, per eV and atom and averaged over about 0.1 eV, is highest (1.48) at −1.45 eV. Within 1.5 eV of the Fermi level it is lowest (0.000) at the upper end of that range.", "The remaining notes are on the crystal's structure and ground state.", "The electrons with a U may settle in several states, and this is the lowest that a search found in this cell.", "The crystal comes out as a metal with its U, which suits insulators: a U favours moments, and an order of charges or orbitals that would open a gap can be missed."]}, "run_times": {"this_property": ["Our DFT code, r²SCAN+U single point with density of states (12 atoms, 392 k-points, 2,016-point k-mesh for the density of states, spin-polarised): 3.8 min on 16 vCPUs (Intel Xeon)."]}}